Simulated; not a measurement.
{"step": "Mo(N(CH3)2)4* + H* → Mo(N(CH3)2)3* + HN(CH3)2*", "face": "tetragonal MoSi₂(112)", "about": "Part of a network of reactions for the thermal atomic layer deposition of MoSi2 on itself. The slab was cut from the crystal at rev-vdW-DF2's lattice (a = 3.215, c = 7.867 Å), and is 8.3 Å thick, with its lowest 57% of atoms held and Si outermost. In rev-vdW-DF2 it had the lowest surface energy of 19 endings of 9 low-index faces that aren't polar, each in its smallest cell, at chemical potentials midway between those of the film's equilibria with its two neighbouring solids. In rev-vdW-DF2's tests of this slab with Cl, CO and an adatom, a finer k-mesh than the energies' moved an energy of adsorption by up to 0.02 eV (1.8%), a wider cell (where the site was the same) by 0.03 eV (2.3%), and more held layers by 0.09 eV (7.4%), where the percentages are of those energies' mean size. Its outer atoms shift off their symmetric places, in patterns that lie within 0.02 eV a cell of one another. The film is taken to be this form of the crystal, though it may grow in another, or be amorphous.", "method": "Plane-wave PAW DFT in our DFT code. rev-vdW-DF2 made the structures and vibrations, from starts that learned potentials proposed, and r²SCAN+rVV10, optB88-vdW and RPBE are single points on those structures. optB88-vdW is close kin to rev-vdW-DF2, so their agreement shows little, and RPBE has no dispersion, so it binds large fragments too weakly. A star marks what is adsorbed. Each fragment is alone in its cell on a clean face, where a film that grows is crowded and rough. Energies are electronic, with no zero-point energy unless they say so. The slab is Mo32Si80, with its lowest 64 atoms held, in a cell of 1.65 nm² by 27.5 Å, with a dipole correction. Its k-mesh is 2×2 shifted for structures and 2×2 shifted for energies, which are extrapolated from a Gaussian smearing of 0.2 eV. Each energy had a search for lower electronic states. rev-vdW-DF2's also tested for a magnet, and the other methods have spin only where it found one. Wavenumbers are with the slab held still, so by the reduced mass the stretch of a bond to one of its atoms is too low, by up to about half where that atom is much the lighter. Reactants and products are each at their lowest found, and apart, from runs that aren't among those timed here. For a metal complex that any cycle doses, a whole silane, H2, O2, O3 and N2O, that is only among the forms in which it lands from the gas. Atoms count as bonded within 1.22 times the sum of their covalent radii plus 0.1 Å, and hollows of different stacking aren't told apart.", "search": "The learned potential PET-MAD began 36 scans and 80 guesses with the bonds half made, and refined the lowest. A second search began from a low pose of Mo(N(CH3)2)4* that DFT had relaxed. DFT tried 2 of the lowest paths, and a lower one may exist. Moves between sites and conformers are taken to be faster than the step. One calculator jumped between all these structures, which is the likely cause of any warning on its trajectory's energy.", "known_errors": ["Against 15 barriers of small molecules on Ru, Rh, Ir and NiAl, derived from measurements (three are those of functionals that match molecular beams, one of them RPBE), the mean absolute error was 0.41 eV (46% of the mean size) in rev-vdW-DF2, 0.50 (55%) in r²SCAN+rVV10, 0.35 (39%) in optB88-vdW and 0.16 (18%) in RPBE. On average rev-vdW-DF2 put the 7 from the gas 0.56 eV (77%) too low, the 5 splittings on the surface 0.29 eV (31%) too low and the 3 recombinations 0.28 eV (22%) too high. In rev-vdW-DF2, 29 differences between them of over 0.2 eV (0.87 on average) were 58% off, and 86% had the right sign. So rev-vdW-DF2 missed our pass mark (0.2 eV and 25%, with differences under 50% off and 85% right in sign). RPBE met it. Trends between faces are barely tested. No measured case had a halogen, a precursor or a large ligand, or was on Mo or a silicide.", "In all 26 whole reactions that were checked against tabulated enthalpies (of metal halides, carbonyls and RuO₄), all four methods put the way from the gaseous precursor to the film too far uphill, by a mean 1.6 to 1.9 eV a molecule (47% to 57% of the mean size). Their spread doesn't show this error, and how it's shared among the steps is unknown.", "A random 162 steps were searched again on PET-MAD alone, about three times as hard and from another seed. In rev-vdW-DF2 its top was over 0.1 eV lower (about 14% of a typical barrier) in 24, and that much higher in 11. Only 10 of the lower ones were converged saddles that lead to the products, and those were at most 0.5 eV lower.", "As a test of the program alone, VASP made r²SCAN+rVV10 single points on the same structures for 1099 steps of smaller fragments without spin. Its barriers differed from our DFT code's by a mean 0.004 eV (0.6% of their mean size), and by at most 0.03."], "outcome": "The top is a saddle that was converged on DFT's forces, with a negative curvature along its mode. DFT relaxations from its two sides gave the structures before and after it. Those could stop at 0.05 eV/Å, so either may be a shelf and no true minimum.", "top_above_the_reactants_eV": {"rev-vdW-DF2": 1.56, "r²SCAN+rVV10": 1.84, "optB88-vdW": 1.55, "RPBE": 1.57, "range": "0.29 eV, 18% of their mean size (0.29 eV without RPBE)"}, "reaction_energy_eV": {"rev-vdW-DF2": -2.04, "r²SCAN+rVV10": -2.24, "optB88-vdW": -1.88, "RPBE": -2.31, "range": "0.43 eV, 20% of their mean size (0.36 eV without RPBE)", "signs": "agree"}, "rates": {"about": "By transition-state theory, at kT/h over the highest in free energy of the top and the two sides, with no tunnelling, diffusion or count of equivalent paths. Where two fragments meet, a constant is per site, and is to be multiplied by both coverages. The adsorbate's atoms vibrate harmonically on a rigid slab, with imaginary modes and those under 50 cm⁻¹ raised to that, which understates the entropy of what is loosely bound.", "°C": [200, 300, 400], "forward": {"rev-vdW-DF2_zero_point_change_to_the_top_eV": -0.18, "rev-vdW-DF2_prefactor_over_the_top_at_300_°C_per_s": "2.4e+14", "log10_rate_constant_per_s": {"rev-vdW-DF2": [-0.4, 2.3, 4.2], "r²SCAN+rVV10": [-3.4, -0.2, 2.1], "optB88-vdW": [-0.4, 2.3, 4.2], "RPBE": [-0.6, 2.2, 4.1], "range": [3.0, 2.5, 2.1], "range_without_RPBE": [3.0, 2.5, 2.1]}}, "backward": {"rev-vdW-DF2_zero_point_change_to_the_top_eV": -0.32, "rev-vdW-DF2_prefactor_over_the_top_at_300_°C_per_s": "2.9e+13", "log10_rate_constant_per_s": {"rev-vdW-DF2": [-21.6, -15.4, -11.0], "r²SCAN+rVV10": [-26.7, -19.6, -14.6], "optB88-vdW": [-19.8, -13.9, -9.7], "RPBE": [-24.6, -17.9, -13.1], "range": [6.9, 5.7, 4.9], "range_without_RPBE": [6.9, 5.7, 4.9]}}}, "in_rev-vdW-DF2": {"apart": {"Mo(N(CH3)2)4*": "Mo to 1 Mo and 3 Si; N to 1 Si (×2)", "H*": "H to 1 Si", "Mo(N(CH3)2)3*": "Mo to 2 Mo and 5 Si; N to 1 Si (×3)", "HN(CH3)2*": "N to 1 Si"}, "along_the_path": {"before": {"eV_against_the_top_on_the_structures_mesh": -0.85, "parting_Mo1–N33_Å": 2.37, "forming_N33–H38_Å": 3.42, "bonded": "Mo to 1 Mo and 3 Si; N to 1 Si (×2); H to 1 Mo and 1 Si"}, "top": {"eV_against_the_top_on_the_structures_mesh": 0.0, "parting_Mo1–N33_Å": 3.98, "forming_N33–H38_Å": 1.58, "bonded": "Mo to 1 Mo and 3 Si; N to 1 Si (×2); H to 1 Mo and 1 Si"}, "after": {"eV_against_the_top_on_the_structures_mesh": -1.21, "parting_Mo1–N33_Å": 4.86, "forming_N33–H38_Å": 1.03, "bonded": "Mo to 1 Mo and 3 Si; N to 1 Si"}}, "at_the_top": {"bonds_to_the_slab_Å": {"Mo1–Mo(s)": [2.59], "Mo1–Si(s)": [2.6, 2.88, 2.9], "N24–Si(s)": [1.84], "N33–Si(s)": [1.93], "H38–Si(s)": [1.78], "H38–Mo(s)": [2.06]}, "own_bonds_Å": {"Mo1–N6": 1.98, "C2–N6": 1.45, "N6–C7": 1.46, "Mo1–N15": 2.0, "C11–N15": 1.45, "N15–C16": 1.46, "Mo1–N24": 2.46, "C20–N24": 1.48, "N24–C25": 1.48, "C29–N33": 1.46, "N33–C34": 1.46}, "bader_charge_e": -0.89, "bader_charges_e": {"Mo1": 1.24, "C2": 0.32, "N6": -1.04, "C7": 0.33, "C11": 0.33, "N15": -1.02, "C16": 0.32, "C20": 0.3, "N24": -1.35, "C25": 0.3, "C29": 0.32, "N33": -1.24, "C34": 0.32}, "work_function_eV": {"clean": 4.59, "with_it": 3.58}, "d_band_centre_of_the_bonded_atoms_when_clean_eV": -0.28, "largest_move_of_a_slab_atom_Å": 0.85, "wavenumbers_cm-1": "926i 60 74 78 89 98 103 107 113 119 139 145 154 165 183 197 206 212 220 227 235 249 253 259 260 264 274 277 288 296 320 320 342 369 373 416 480 509 526 542 863 888 893 931 941 999 1011 1016 1020 1031 1040 1044 1065 1072 1087 1094 1098 1121 1128 1135 1137 1143 1199 1205 1209 1215 1369 1372 1379 1382 1389 1393 1402 1404 1404 1406 1409 1416 1418 1421 1425 1429 1429 1432 1435 1439 1441 1447 1452 1457 2836 2845 2852 2856 2868 2872 2887 2889 2891 2892 2895 2905 2919 2933 2955 2972 2978 2985 2999 3010 3023 3029 3031 3040", "structure_Å": "Mo1 0.00 0.00 1.42; C2 2.51 -1.33 2.57; H3 3.27 -0.90 3.26; H4 2.49 -2.42 2.75; H5 2.84 -1.16 1.54; N6 1.21 -0.73 2.80; C7 0.85 -0.79 4.21; H8 1.54 -0.16 4.81; H9 0.93 -1.82 4.61; H10 -0.17 -0.43 4.37; C11 -2.35 1.63 2.73; H12 -2.97 0.90 2.20; H13 -2.62 2.64 2.36; H14 -2.60 1.59 3.81; N15 -0.94 1.35 2.55; C16 -0.17 2.31 3.33; H17 -0.25 3.32 2.89; H18 -0.55 2.37 4.37; H19 0.89 2.02 3.36; C20 -2.76 -1.80 2.43; H21 -3.34 -1.11 1.80; H22 -2.71 -1.40 3.46; H23 -3.29 -2.77 2.45; N24 -1.39 -1.96 1.91; C25 -0.75 -3.09 2.63; H26 -1.26 -4.04 2.39; H27 -0.83 -2.92 3.71; H28 0.31 -3.18 2.35; C29 3.89 1.95 2.68; H30 3.46 1.65 3.65; H31 4.24 1.04 2.16; H32 4.77 2.59 2.87; N33 2.92 2.66 1.86; C34 2.55 3.93 2.48; H35 3.44 4.61 2.48; H36 1.75 4.43 1.91; H37 2.23 3.80 3.52; H38 3.90 3.32 0.79; Mo(s) 0.13 -0.35 -1.14; Si(s) -2.17 0.53 -0.39; Si(s) -1.32 -2.21 0.09; Si(s) 1.81 1.69 0.62; Mo(s) 3.38 2.91 -1.16; Si(s) 5.15 4.32 0.01"}}, "notes": ["Whatever has over nine atoms other than H is in a wider cell than the rest. Each energy is taken against its own cell's clean slab."], "notes_on_the_results": {"doubts": ["The top moves an atom of the slab by 0.85 Å, so it doesn't simply lie on the face as that was cut."]}, "run_times": ["a search for a fragment's poses with the learned potential PET-MAD (149 atoms): 2,435 s on 16 vCPUs (AMD EPYC).", "a search for a step's saddles with the learned potential PET-MAD, 2 runs (150 atoms): 6,900 to 7,329 s each on 16 vCPUs (AMD EPYC).", "rev-vdW-DF2 search for a saddle and its ends in our DFT code, with the learned potential PET-MAD choosing the steps, 2 runs (150 atoms): 2,290 to 12,270 s each on 16 vCPUs (AMD EPYC).", "rev-vdW-DF2 relaxation of a slab in our DFT code (112 atoms): 64 s on 16 vCPUs (AMD EPYC).", "rev-vdW-DF2 single point on a slab in our DFT code, with a search for lower electronic states, 3 runs (112 to 150 atoms): 41 to 606 s each on 16 vCPUs (AMD EPYC).", "r²SCAN+rVV10 single point on a slab in our DFT code, with a search for lower electronic states, 2 runs (112 to 150 atoms): 120 to 413 s each on 16 vCPUs (AMD EPYC).", "optB88-vdW single point on a slab in our DFT code, with a search for lower electronic states, 2 runs (112 to 150 atoms): 40 to 63 s each on 16 vCPUs (AMD EPYC).", "RPBE single point on a slab in our DFT code, with a search for lower electronic states, 2 runs (112 to 150 atoms): 36 to 49 s each on 16 vCPUs (AMD EPYC, Intel Xeon).", "rev-vdW-DF2 force constants of an adsorbate by finite differences in our DFT code, 7 runs (150 atoms): 1,021 to 1,918 s each on 16 vCPUs (AMD EPYC, Intel Xeon)."]}